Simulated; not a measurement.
{"series": "Sb adatoms on metals' fcc (110) faces", "what_changes": "the substrate's metal", "about": "These values are gathered from the members' own records, and the series may have further members that aren't given here. A pair of members is compared in the methods that have both. The methods disagree on it if two put it in opposite orders, each by more than any stated margin, and it's otherwise too close to tell if one is within that margin. Signs are counted likewise. A percentage is null where the mean size is within the margin. Agreement between methods doesn't show that they're right.", "quantities": [{"quantity": "barrier for hopping, in the easiest direction, in eV", "methods_and_checks": ["Plane-wave PAW in the DFT code. Sites and paths were searched on a learned potential that was corrected to each member's first method, and were converged in every semilocal one, while any hybrid's values are single points. A barrier for hopping is the highest saddle on the lowest route that was found from the adatom's lowest site to a copy of it, less that site's energy. On flat faces, mostly of metals, r²SCAN+rVV10's barriers have a median error of 26% against 87 measurements, which misses our mark of 20%."], "members": [{"member": "Al(110)", "r²SCAN+rVV10": 0.731, "PBEsol": 0.677, "RPBE": 0.63}, {"member": "Cu(110)", "r²SCAN+rVV10": 0.339, "PBEsol": 0.337, "RPBE": 0.317}, {"member": "Rh(110)", "note": "Its own record lists a doubt.", "PBEsol": 0.604, "r²SCAN+rVV10": 0.548, "RPBE": 0.526}, {"member": "Ag(110)", "r²SCAN+rVV10": 0.388, "PBEsol": 0.406, "RPBE": 0.348}, {"member": "Ir(110)", "note": "Its own record lists a doubt.", "PBEsol": 0.667, "r²SCAN+rVV10": 0.675, "RPBE": 0.58}], "agreement": {"margin": 0.02, "all methods": {"on_each_member's_sign": {"agree": 5, "disagree": 0}, "on_each_pair's_order": {"agree": 9, "disagree": 0, "too_close_to_tell": 1}}, "PBEsol against r²SCAN+rVV10": {"on_each_member's_sign": {"agree": 5, "disagree": 0}, "on_each_pair's_order": {"agree": 9, "disagree": 0, "too_close_to_tell": 1}, "mean_difference": 0.002, "mean_absolute_difference_as_percent_of_the_mean_size": 5.1, "mean_absolute_difference_in_changes_between_members_as_percent_of_their_mean_size": 23.0}, "RPBE against r²SCAN+rVV10": {"on_each_member's_sign": {"agree": 5, "disagree": 0}, "on_each_pair's_order": {"agree": 10, "disagree": 0}, "mean_difference": -0.056, "mean_absolute_difference_as_percent_of_the_mean_size": 10.4, "mean_absolute_difference_in_changes_between_members_as_percent_of_their_mean_size": 21.6}}}, {"quantity": "barrier for hopping, in any other direction, in eV", "methods_and_checks": ["Plane-wave PAW in the DFT code. Sites and paths were searched on a learned potential that was corrected to each member's first method, and were converged in every semilocal one, while any hybrid's values are single points. A barrier for hopping is the highest saddle on the lowest route that was found from the adatom's lowest site to a copy of it, less that site's energy. On flat faces, mostly of metals, r²SCAN+rVV10's barriers have a median error of 26% against 87 measurements, which misses our mark of 20%."], "members": [{"member": "Al(110)", "r²SCAN+rVV10": 0.741, "RPBE": 0.636}, {"member": "Cu(110)", "r²SCAN+rVV10": 1.528, "PBEsol": 1.536, "RPBE": 1.298}, {"member": "Rh(110)", "note": "Its own record lists a doubt.", "PBEsol": 1.53, "r²SCAN+rVV10": 1.439, "RPBE": 1.254}, {"member": "Ag(110)", "r²SCAN+rVV10": 1.412, "PBEsol": 1.442, "RPBE": 1.175}, {"member": "Ir(110)", "note": "Its own record lists a doubt.", "PBEsol": 1.383, "r²SCAN+rVV10": 1.293, "RPBE": 1.101}], "agreement": {"margin": 0.02, "all methods": {"on_each_member's_sign": {"agree": 5, "disagree": 0}, "on_each_pair's_order": {"agree": 9, "disagree": 0, "too_close_to_tell": 1}}, "RPBE against r²SCAN+rVV10": {"on_each_member's_sign": {"agree": 5, "disagree": 0}, "on_each_pair's_order": {"agree": 10, "disagree": 0}, "mean_difference": -0.19, "mean_absolute_difference_as_percent_of_the_mean_size": 14.8, "mean_absolute_difference_in_changes_between_members_as_percent_of_their_mean_size": 18.0}, "PBEsol against r²SCAN+rVV10": {"on_each_member's_sign": {"agree": 4, "disagree": 0}, "on_each_pair's_order": {"agree": 5, "disagree": 0, "too_close_to_tell": 1}, "mean_difference": 0.0548, "mean_absolute_difference_as_percent_of_the_mean_size": 3.9, "mean_absolute_difference_in_changes_between_members_as_percent_of_their_mean_size": 42.2}}}, {"quantity": "barrier for exchange with a surface atom, in eV", "methods_and_checks": ["Plane-wave PAW in the DFT code. Sites and paths were searched on a learned potential that was corrected to each member's first method, and were converged in every semilocal one, while any hybrid's values are single points. In an exchange the adatom takes a surface atom's place, and that atom becomes the adatom. On flat faces, mostly of metals, r²SCAN+rVV10's barriers have a median error of 26% against 87 measurements, which misses our mark of 20%."], "members": [{"member": "Al(110)", "r²SCAN+rVV10": 0.771, "PBEsol": 0.731, "RPBE": 0.671}, {"member": "Cu(110)", "r²SCAN+rVV10": 0.549, "PBEsol": 0.518, "RPBE": 0.469}, {"member": "Rh(110)", "note": "Its own record lists a doubt.", "PBEsol": 1.153, "r²SCAN+rVV10": 1.074, "RPBE": 0.982}, {"member": "Ag(110)", "r²SCAN+rVV10": 0.48, "PBEsol": 0.48, "RPBE": 0.385}, {"member": "Ir(110)", "note": "Its own record lists a doubt.", "PBEsol": 1.697, "r²SCAN+rVV10": 1.654, "RPBE": 1.472}], "agreement": {"margin": 0.02, "all methods": {"on_each_member's_sign": {"agree": 5, "disagree": 0}, "on_each_pair's_order": {"agree": 10, "disagree": 0}}, "PBEsol against r²SCAN+rVV10": {"on_each_member's_sign": {"agree": 5, "disagree": 0}, "on_each_pair's_order": {"agree": 10, "disagree": 0}, "mean_difference": 0.0102, "mean_absolute_difference_as_percent_of_the_mean_size": 4.3, "mean_absolute_difference_in_changes_between_members_as_percent_of_their_mean_size": 10.9}, "RPBE against r²SCAN+rVV10": {"on_each_member's_sign": {"agree": 5, "disagree": 0}, "on_each_pair's_order": {"agree": 10, "disagree": 0}, "mean_difference": -0.11, "mean_absolute_difference_as_percent_of_the_mean_size": 12.1, "mean_absolute_difference_in_changes_between_members_as_percent_of_their_mean_size": 7.4}}}, {"quantity": "adsorption energy, in eV", "methods_and_checks": ["Plane-wave PAW in the DFT code. Sites and paths were searched on a learned potential that was corrected to each member's first method, and were converged in every semilocal one, while any hybrid's values are single points. An adsorption energy is from the clean slab and the free atom, and is negative where the atom binds. Against 26 measured adsorption energies of metal atoms, nearly all on metals, r²SCAN+rVV10's median error is 26% (0.53 eV; always guessing the measured median gives 15%), and it binds too strongly in 21. That misses our mark of 10%."], "members": [{"member": "Al(110)", "r²SCAN+rVV10": -3.723, "PBEsol": -4.06, "RPBE": -3.222}, {"member": "Cu(110)", "r²SCAN+rVV10": -4.236, "PBEsol": -4.445, "RPBE": -3.374}, {"member": "Rh(110)", "note": "Its own record lists a doubt.", "PBEsol": -5.777, "r²SCAN+rVV10": -5.396, "RPBE": -4.582}, {"member": "Ag(110)", "r²SCAN+rVV10": -3.592, "PBEsol": -3.867, "RPBE": -2.746}, {"member": "Ir(110)", "note": "Its own record lists a doubt.", "PBEsol": -5.934, "r²SCAN+rVV10": -5.692, "RPBE": -4.747}], "agreement": {"margin": 0.02, "all methods": {"on_each_member's_sign": {"agree": 5, "disagree": 0}, "on_each_pair's_order": {"agree": 10, "disagree": 0}}, "PBEsol against r²SCAN+rVV10": {"on_each_member's_sign": {"agree": 5, "disagree": 0}, "on_each_pair's_order": {"agree": 10, "disagree": 0}, "mean_difference": -0.289, "mean_absolute_difference_as_percent_of_the_mean_size": 6.4, "mean_absolute_difference_in_changes_between_members_as_percent_of_their_mean_size": 7.5}, "RPBE against r²SCAN+rVV10": {"on_each_member's_sign": {"agree": 5, "disagree": 0}, "on_each_pair's_order": {"agree": 10, "disagree": 0}, "mean_difference": 0.794, "mean_absolute_difference_as_percent_of_the_mean_size": 17.5, "mean_absolute_difference_in_changes_between_members_as_percent_of_their_mean_size": 15.9}}}]}